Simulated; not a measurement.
{"formula": "SrF2", "space_group": "Fm-3m", "property": "the elastic constants, and the bulk, shear and Young's moduli, in a hybrid", "method": {"name": "small strains in a hybrid, starting from the crystal as relaxed in r²SCANh", "program": "dft", "run_in": "r²SCANh", "as_run": ["The DFT code strained the relaxed crystal in r²SCANh. Its stresses are corrected for a coarse k-mesh by runs of r²SCAN."], "in_general": "The crystal is strained slightly along each independent direction, in the hybrid that relaxed it and its own magnetic order. Each cell's atoms are relaxed on a coarse k-mesh, and r²SCAN's change of stress on a fine one corrects for that, except in a magnetic or correlated insulator, or where a strain nearly closes r²SCAN's gap. The moduli are Hill's means at 0 K. The DFT code relaxes the crystal and each strained cell's atoms, and gives the stresses. Our own scripts combine them and fit the constants."}, "notes": ["The DFT code strained the relaxed crystal in r²SCANh. Its stresses are corrected for a coarse k-mesh by runs of r²SCAN."], "structure": {"cell": {"a": 5.781}, "sites": [["Sr", "4a", 0, 0, 0], ["F", "8c", 0.25, 0.25, 0.25]], "relaxed_in": "r²SCANh", "starting_structure": "a measured one from the Crystallography Open Database"}, "values": {"bulk_modulus_in_GPa": 75, "shear_modulus_in_GPa": 36, "Young's_modulus_in_GPa": 93}, "notes_on_the_results": {"notes": ["Elastic constants in GPa (atoms relaxed under strains of about 1%): C₁₁ = 129, C₁₂ = 48.4, C₄₄ = 33.3.", "A polycrystal, by Hill's mean: bulk modulus 75.4 GPa, shear modulus 36.0 GPa, Young's modulus 93.2 GPa, Poisson's ratio 0.29.", "Held at the hybrid's lattice and not its own, and with its atoms relaxed, r²SCAN gives a bulk modulus of 76.1 GPa and a shear modulus of 35.8 GPa."]}, "run_times": {"this_calculation": ["r²SCAN relaxation in a fixed cell for the elastic constants, 3 runs (3 atoms, 7×7×7 k-mesh): from 1 s (1 step) to 4 s (3 steps) on 4 vCPUs (AMD EPYC), summing to 9 s.", "r²SCANh relaxation in a fixed cell for the elastic constants, 2 runs (3 atoms, 4×4×4 k-mesh, 1 step): 4 to 9 s each on 16 vCPUs (AMD EPYC).", "r²SCAN single point for the elastic constants, 4 runs (3 atoms): from 1 s (4×4×4 k-mesh) to 1 s (7×7×7 k-mesh) on 4 vCPUs (AMD EPYC), summing to 4 s.", "Together these used 4.3 vCPU-minutes."]}}